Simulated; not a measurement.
{"formula": "Rb3Ta2AsS11", "space_group": "Cc", "property": "an insulator's quasiparticle gap, as photoemission measures it", "method": {"name": "G₀W₀, starting from the crystal as relaxed in r²SCAN+rVV10", "program": "dft", "settings": {"start": "PBE"}, "as_run": ["G₀W₀ from PBE, by the DFT code, on the structure that r²SCAN+rVV10 relaxed in the DFT code, with the screening's full dependence on frequency and without spin–orbit coupling or phonons."], "by_quantity": ["band gap, least direct gap: G₀W₀ from PBE"], "in_general": "One step of many-body perturbation theory corrects a starting functional's band edges for screened exchange and correlation. Excitons, phonons and spin–orbit coupling, which usually lower absorption edges, are left out. Started from r²SCAN it averaged 0.1 eV above 24 simple solids' measured gaps, and started from HSE06 0.3, scattering by 0.2. From r²SCAN, shallow filled d levels left gaps too narrow, by 1.4 eV in CuCl and 0.5 in ZnO, probably partly because our basis is incomplete. The DFT code calculates the quasiparticle levels. Our own scripts extrapolate them in plane waves and k-points, interpolate the corrections onto the crystal's denser bands, and for heavy atoms may estimate spin–orbit coupling from its effect in r²SCAN.", "caveats": ["One step of GW depends on its start. From PBE it usually leaves gaps too narrow, most with shallow filled d levels, or where it more than doubles PBE's gap."]}, "notes": ["G₀W₀ from PBE, by the DFT code, on the structure that r²SCAN+rVV10 relaxed in the DFT code, with the screening's full dependence on frequency and without spin–orbit coupling or phonons."], "values": {"band_gap_by_G₀W₀_from_PBE_in_eV": 3.11, "least_direct_gap_by_G₀W₀_from_PBE_in_eV": 3.17, "excess_of_the_least_direct_gap_over_the_band_gap_by_G₀W₀_from_PBE_in_eV": 0.06}, "structure": {"cell": {"a": 14.492, "b": 12.793, "c": 9.602, "beta": 99.45}, "sites": [["Rb", "4a", 0, 0.0655, 0], ["Rb", "4a", 0.1175, 0.4188, 0.7573], ["Rb", "4a", 0.2478, 0.0782, 0.6701], ["Ta", "4a", 0.1998, 0.2303, 0.2773], ["Ta", "4a", 0.3851, 0.2928, 0.091], ["As", "4a", 0.4656, 0.1568, 0.8296], ["S", "4a", 0.0317, 0.1672, 0.681], ["S", "4a", 0.0959, 0.3047, 0.074], ["S", "4a", 0.1177, 0.3424, 0.4293], ["S", "4a", 0.1328, 0.0826, 0.3308], ["S", "4a", 0.202, 0.2085, 0.0217], ["S", "4a", 0.2986, 0.4566, 0.0359], ["S", "4a", 0.3052, 0.4057, 0.2415], ["S", "4a", 0.332, 0.2509, 0.473], ["S", "4a", 0.3658, 0.1673, 0.3024], ["S", "4a", 0.3997, 0.3151, 0.8379], ["S", "4a", 0.4012, 0.1032, 0.0196]], "relaxed_in": "r²SCAN+rVV10", "starting_structure": "a measured one from the Crystallography Open Database"}, "notes_on_the_results": {"notes": ["Band gap by G₀W₀: 3.11 eV, indirect, from Γ to the zone-boundary point k = (1, 0, −0.5). The least direct gap is 3.17 eV, at a point near k = (0.71, 0.02, 0.39). Other k-points, in another valley or along a flat band, lie so near an edge in energy that whether the gap is direct is too close to tell. Taken at face value, the valence band is 0.01 eV lower at the zone-boundary point k = (1, 0, 0) than at Γ, and the conduction band is 0.03 eV higher at a point near k = (0.6, 0.2, 0.29) than at the zone-boundary point k = (1, 0, −0.5). Here k is in the reciprocal axes of the conventional cell.", "In PBE, G₀W₀'s two edge states lie 1.88 eV apart. With bare exact exchange in place of PBE's exchange and correlation they would lie 8.7 eV apart, so screening takes back 5.6 eV. The quasiparticles' weights Z are 0.74 at the top and 0.76 at the bottom.", "Convergence: 8 k-points, with the screening and the empty bands cut off at 100 eV, give an unconverged 3.11 eV. Extrapolating the mesh, from 4 and 8 points, changes that by −0.03 eV. Extrapolating the basis, by runs with harder PAW files and cutoffs of up to 260 eV on a coarser mesh, and by a remainder that is fitted to higher cutoffs in small cells, changes it by +0.04 eV. The numerical error is about ±0.07 eV, mostly from the basis.", "Spin–orbit coupling narrows r²SCAN's gap by 0.02 eV."], "on_the_method": {"caveats": ["The numerical error is about ±0.07 eV, mostly from the basis."], "uncertainty_of_the_calculation": {"band gap": "0.07 eV"}}}, "run_times": {"this_calculation": ["G₀W₀@PBE quasiparticle energies with their ground state, 2 runs (34 atoms): 2.5 min (1 k-point, 2,307 bands, 105 eV screening cutoff) and 14 min (4 k-points, 2,128 bands, 100 eV screening cutoff) on 16 vCPUs (AMD EPYC).", "G₀W₀@PBE quasiparticle energies with their ground state, 3 runs (34 atoms): from 4.1 min (1 k-point, 4,388 bands, 165 eV screening cutoff) to 38 min (1 k-point, 8,521 bands, 260 eV screening cutoff) on 60 vCPUs (AMD EPYC), summing to 64 min.", "G₀W₀@PBE quasiparticle energies with their ground state (34 atoms, 1 k-point, 2,128 bands, 100 eV screening cutoff): 17 min on 4 vCPUs (AMD EPYC).", "r²SCAN single point (34 atoms, 12 k-points): 32 s on 4 vCPUs (AMD EPYC).", "r²SCAN single point (34 atoms, 48 k-points): 20 s on 16 vCPUs (AMD EPYC).", "r²SCAN single point with band energies, 4 runs (34 atoms, 12 k-points): from 9 s (bands at 3 k-points) to 46 s (bands at 59 k-points) on 16 vCPUs (AMD EPYC), summing to 1.9 min.", "r²SCAN+SOC single point with band energies (34 atoms, 12 k-points, with a search for the band edges over many further k-points): 63 s on 16 vCPUs (AMD EPYC).", "Together these used 71 vCPU-hours."]}}